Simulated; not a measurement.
{"formula": "BaAgBi", "space_group": "P6_3/mmc", "property": "surface energy and work function", "of": {"face": "(0 0 0 1)", "termination": "half a plane of Ba, with AgBi at 2.30 Å beneath it as cut"}, "method": {"name": "r²SCAN+rVV10 on a slab", "program": "dft", "known_error": "In our r²SCAN tests, work functions were 0.2 eV too low on average and up to 0.7 (37 faces of 16 crystals), and five elements' mean surface energies within 21% of measurement; compounds' are untested."}, "notes": ["The surface stress is rough: in our test on one face of a metal, it went from 0.8 to 1.9 N/m with the mesh and the thickness.", "The cut leaves half of one plane on each side, and a face that ends in a whole plane can have very different values.", "The cut breaks 14.1 Ba–Ag (3.67 Å) and 14.1 Ba–Bi (3.67 Å) bonds per nm², for the two new faces together.", "The slab is bare and stoichiometric. A learned potential (PET-OMat) chose its cut and starting positions, from which r²SCAN+rVV10 relaxed it. A reconstruction may have been missed, and no other thickness was tried.", "The values leave out spin–orbit coupling."], "caution": "The crystal's structure or ground state is in some doubt; see the notes after the results.", "structure": {"cell": {"a": 4.956, "c": 9.218}, "sites": [["Ba", "2a", 0, 0, 0], ["Ag", "2c", "1/3", "2/3", 0.25], ["Bi", "2d", "1/3", "2/3", 0.75]], "relaxed_in": "r²SCAN+rVV10", "starting_structure": "a measured one from the Crystallography Open Database", "slab": {"atoms": 24, "thickness_A": 18.4, "surface_cell": {"a": 4.96, "b": 8.58, "gamma": 90.0}}}, "values": {"surface_energy_J_per_m2": 0.83, "work_function_eV": 1.41, "tensile_surface_stress_averaged_over_directions_N_per_m": 0.0, "outer_atoms_move_out_from_slab_middle_A": {"Ba": -0.41}}, "ground_state": {"method": "r²SCAN+rVV10", "program": "dft", "energy_above_hull_meV_per_atom": 0, "magnetic_order": "none"}, "notes_on_the_results": {"notes": ["The remaining notes are on the crystal's structure and ground state.", "The ground state's bands, in r²SCAN+rVV10, touch or overlap only slightly, and that functional can close a real gap."]}, "run_times": {"this_property": ["The learned potential PET-OMat, first guess at the structure, which DFT may not use (6 atoms): 6 s on 4 vCPUs (Intel Xeon).", "The learned potential PET-OMat, screening and relaxations of candidate slabs, 4 runs (at most 112 atoms): from 22 s (1 face) to 5.0 min (13 faces) on 16 vCPUs (AMD EPYC), summing to 6.9 min.", "r²SCAN+rVV10 relaxation in a fixed cell, 3 runs (cell with vacuum): from 37 s (24 atoms, 32 k-points, 4 steps) to 94 s (30 atoms, 24 k-points, 10 steps) on 16 vCPUs (AMD EPYC), summing to 3.1 min.", "r²SCAN+rVV10 single point, 4 runs: from 24 s (12 atoms, 616 k-points) to 50 s (24 atoms, 66 k-points, cell with vacuum) on 16 vCPUs (AMD EPYC), summing to 2.7 min.", "r²SCAN+rVV10 single point, 2 runs (6 atoms): 58 s (1,056 k-points) and 84 s (1,155 k-points) on 4 vCPUs (AMD EPYC).", "r²SCAN+rVV10 single point with band energies (24 atoms, 66 k-points, bands at 18 k-points, cell with vacuum): 55 s on 16 vCPUs (AMD EPYC).", "Together these used 3.8 vCPU-hours.", "These runs were for 3 cuts of its faces together."]}}